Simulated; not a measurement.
{"material": "amorphous SiO₂/largely crystalline HfO₂ with an oxide layer of 50% Mg and 50% Sm", "family": "dipole layers between amorphous silica and largely crystalline hafnia", "design": {"dopant": "Mg", "codopant": "Sm", "share": 50}, "added_cations_1e14_per_cm2": {"Mg": 3.63, "Sm": 3.63}, "method": "Learned potentials made this structure. NEP89 quenched the two films, and PET-MAD relaxed them, and then, with every mass set to 25 u, melted the middle of the stack at 5000 K, held it at 3200 K for 4.5 ps, cooled it to 1400 K in 9 ps and then to 100 K, and relaxed it. r²SCAN in our DFT code at 500 eV (PAW, Γ point, dipole correction) then relaxed it for up to 12 steps, towards 0.12 eV/Å. Atoms tagged 0 stayed where the potentials put them, and those tagged 2 moved as one body. The undoped stacks' and crystalline oxides' values were calculated beforehand in our DFT code, with the same PAW files. A threshold shift is the vacuum step of a blank, which is the same stack with a layer of HfO₂, less this stack's. The learned potential is poor for open 4f shells, so it melted Y in place of Sm, and only the DFT relaxation tells the two apart. There Sm is trivalent, with its 4f electrons held in the core, so their levels are left out of the gap.", "check_against_measurements": "This method missed its check: for six elements, differences between mean shifts were 0.32 V off, where 0.25 was allowed and predicting no change gives 0.44. That supports a large change's direction, and not its size. The other quantities are unchecked. No measured shift was compared for Sm.", "limits": "There is no silicon channel, gate metal or fixed charge, and the layer was put at the interface by hand. The potentials have no explicit long-range electrostatics. PET-MAD's energies favour large dipoles more than r²SCAN's do, so it probably exaggerates differences between layers. The slab's free faces can set its gap. The melt's height is fixed by an assumed volume for each oxide, which the added thickness mostly repeats.", "note": "This is one small glass. Its step scatters from glass to glass by 0.6 to 1.2 V, depending on the layer, so only the mean of many is a prediction. A state's shares are as our DFT code divides it among the atoms, and another division would give other shares.", "caution": "Some of these results are doubtful; see the notes after them.", "zero_of_the_shifts": "The blank only adds HfO₂ to HfO₂, which should shift nothing, yet its vacuum step lies 0.26 ± 0.05 V from that of the stack with no layer, for an unknown cause. So the zero of these shifts is unsure by about that much, and those from the blank were mostly more negative than the measured ones.", "threshold_shift_of_all_cells_V": {"mean": -0.436, "standard_error": 0.072, "cells": 128, "mean_from_the_stack_with_no_layer": -0.172}, "r2SCAN": {"vacuum_step_hafnia_less_silica_eV": -1.441, "slab_gap_eV": 3.571, "highest_filled_state_shares": {"O": 0.95, "Si": 0.0, "Hf": 0.02, "Mg": 0.01, "Sm": 0.01}, "lowest_empty_state_shares": {"O": 0.49, "Si": 0.0, "Hf": 0.5, "Mg": 0.0, "Sm": 0.0}, "threshold_shift_V": -0.234, "largest_force_left_eV_per_angstrom": 0.231, "dopants": {"Mg": {"effective_coordination_number": 4.27, "oxygen_bond_angstrom": 2.015, "share_of_its_oxygens_on_Si": 0.5, "share_of_its_oxygens_on_Hf": 0.56}, "Sm": {"effective_coordination_number": 5.84, "oxygen_bond_angstrom": 2.344, "share_of_its_oxygens_on_Si": 0.39, "share_of_its_oxygens_on_Hf": 0.83}}, "Si_O_Si_bridges": 41, "oxygens_on_one_Si": 14, "O_O_bonds": 0}, "structure_from_the_learned_potentials": {"cell_angstrom": [10.5, 10.5, 29.0], "elements": "O O O Si O O O Si Si Si O O O O Si O O O O O O O O O O Si Si O O O Si Si O Si O O Si O O O Si Si Si O Si O O Si O O O O O O O O Si O Si O O Si Si O Si O Si Si O Si O O O Hf O O Hf O O Hf O O O Hf O O Hf Hf Hf O O Hf Hf O O O Hf Hf O O O O O O O Hf O Hf Hf Hf O O O O O O O Hf O O Hf O O Hf O Hf O O O Hf Hf O Hf O O O O O O O O Hf Hf O O O O Mg O O O O Sm Sm O Mg Mg Sm Sm O Mg O", "tags": "100111011010110110000010100110101110001000001010011100100010110000110111221221111112122221112211212222122111121212221111221121111111212112222121111111111111111111", "positions_angstrom": [[1.961, 2.313, 12.707], [8.244, 7.063, 5.279], [1.873, 1.411, 7.098], [6.12, 2.087, 13.856], [1.678, 6.041, 13.0], [2.304, 6.15, 10.278], [1.326, 9.439, 7.367], [7.33, 5.67, 11.319], [0.168, 3.121, 9.47], [7.905, 9.722, 8.574], [8.378, 9.389, 12.539], [9.821, 8.393, 6.557], [7.371, 7.275, 11.764], [4.966, 1.293, 14.637], [4.308, 3.884, 6.487], [0.87, 0.23, 11.5], [5.565, 2.533, 12.385], [9.495, 9.501, 8.904], [7.973, 9.884, 5.363], [5.726, 4.216, 5.764], [7.394, 2.097, 5.631], [3.8, 10.243, 7.592], [9.316, 6.706, 14.855], [7.485, 3.846, 7.68], [7.468, 5.671, 9.683], [7.238, 3.66, 6.067], [0.405, 1.994, 6.847], [1.785, 3.403, 9.32], [5.879, 5.141, 11.749], [1.698, 5.361, 7.834], [4.377, 8.734, 12.733], [2.68, 9.256, 8.215], [3.966, 3.827, 10.723], [1.986, 9.638, 11.295], [10.437, 2.567, 10.972], [7.784, 0.582, 7.693], [1.443, 4.853, 6.303], [3.001, 4.612, 5.793], [3.892, 4.277, 13.356], [8.394, 4.509, 5.289], [8.338, 4.94, 8.538], [3.43, 1.327, 7.488], [1.965, 6.646, 8.773], [0.536, 7.417, 8.83], [7.232, 8.931, 11.534], [4.382, 4.26, 8.091], [9.612, 4.332, 9.379], [0.031, 8.687, 7.96], [7.431, 8.528, 7.536], [2.515, 9.653, 9.778], [3.25, 9.945, 12.355], [7.565, 1.397, 13.754], [0.649, 3.451, 6.21], [0.347, 5.81, 5.5], [7.205, 9.522, 10.013], [4.195, 2.248, 6.4], [9.213, 5.822, 5.815], [9.158, 5.789, 7.442], [4.803, 3.99, 12.108], [9.852, 1.128, 5.967], [3.813, 7.406, 11.998], [0.59, 1.67, 12.162], [8.248, 0.815, 6.139], [3.086, 7.684, 8.154], [8.273, 8.459, 6.12], [10.147, 2.132, 8.243], [2.294, 6.847, 11.76], [3.451, 3.448, 9.282], [3.798, 1.894, 8.96], [10.402, 4.207, 16.145], [1.376, 8.198, 11.662], [5.741, 9.27, 12.079], [9.204, 1.173, 21.446], [5.281, 10.01, 22.146], [4.943, 6.369, 19.65], [4.007, 2.867, 23.344], [5.48, 6.33, 21.834], [5.804, 9.503, 19.963], [8.137, 10.424, 19.147], [0.776, 4.432, 18.899], [0.312, 3.166, 17.32], [6.642, 7.933, 17.849], [1.335, 8.441, 16.718], [2.9, 7.893, 23.09], [0.389, 5.622, 16.797], [1.112, 4.543, 21.651], [5.374, 2.797, 21.804], [7.834, 1.13, 22.982], [0.443, 6.54, 21.634], [9.685, 0.564, 16.146], [8.739, 4.082, 16.003], [6.34, 1.002, 19.094], [2.66, 4.546, 22.953], [3.461, 9.848, 23.539], [8.944, 3.928, 21.155], [0.397, 10.089, 19.471], [0.042, 2.741, 21.911], [2.411, 0.669, 19.478], [6.079, 8.279, 22.635], [6.929, 6.118, 23.331], [3.866, 4.45, 21.308], [6.394, 4.516, 21.427], [1.0, 6.498, 19.668], [8.794, 9.652, 22.944], [1.206, 8.488, 22.181], [4.453, 5.14, 18.068], [2.72, 9.111, 19.266], [5.759, 8.275, 15.856], [7.628, 4.189, 19.556], [8.055, 7.752, 22.505], [2.668, 0.637, 15.271], [9.203, 2.8, 23.463], [2.654, 4.553, 18.5], [1.529, 2.876, 23.516], [1.63, 6.302, 23.395], [1.184, 0.884, 21.975], [4.602, 9.568, 17.101], [4.527, 8.231, 18.836], [6.673, 6.616, 15.353], [7.28, 7.048, 20.76], [10.291, 9.98, 21.382], [3.934, 7.92, 21.432], [6.233, 1.258, 17.083], [4.048, 0.993, 16.641], [6.218, 0.187, 23.721], [6.666, 3.19, 16.675], [5.888, 2.865, 19.74], [0.766, 2.511, 19.846], [4.22, 1.044, 18.798], [0.839, 8.206, 18.541], [7.834, 8.464, 19.306], [9.22, 5.093, 18.811], [7.966, 4.444, 22.829], [6.648, 4.892, 17.863], [6.497, 1.069, 21.417], [9.498, 8.125, 20.907], [1.896, 0.863, 17.659], [6.728, 2.883, 23.312], [9.359, 6.176, 22.841], [3.884, 1.071, 21.468], [4.085, 6.158, 23.353], [8.939, 10.37, 14.331], [2.759, 1.267, 23.114], [7.997, 2.542, 18.443], [9.367, 7.943, 18.131], [9.991, 1.557, 13.328], [0.145, 9.296, 14.372], [7.851, 7.452, 13.894], [8.415, 4.896, 12.2], [6.608, 3.435, 14.677], [0.414, 3.992, 14.635], [7.407, 9.16, 15.072], [0.782, 7.28, 14.845], [8.376, 6.3, 16.8], [4.237, 6.907, 17.209], [1.069, 10.305, 15.884], [2.021, 4.142, 13.479], [8.797, 3.465, 13.731], [9.842, 1.27, 18.136], [4.693, 3.378, 16.882], [3.294, 1.149, 13.553], [4.49, 8.536, 14.305]]}, "structure_after_r2SCAN": {"cell_angstrom": [10.5, 10.5, 29.0], "elements": "O O O Si O O O Si Si Si O O O O Si O O O O O O O O O O Si Si O O O Si Si O Si O O Si O O O Si Si Si O Si O O Si O O O O O O O O Si O Si O O Si Si O Si O Si Si O Si O O O Hf O O Hf O O Hf O O O Hf O O Hf Hf Hf O O Hf Hf O O O Hf Hf O O O O O O O Hf O Hf Hf Hf O O O O O O O Hf O O Hf O O Hf O Hf O O O Hf Hf O Hf O O O O O O O O Hf Hf O O O O Mg O O O O Sm Sm O Mg Mg Sm Sm O Mg O", "tags": "100111011010110110000010100110101110001000001010011100100010110000110111221221111112122221112211212222122111121212221111221121111111212112222121111111111111111111", "positions_angstrom": [[1.998, 2.435, 12.383], [8.244, 7.063, 5.279], [1.873, 1.411, 7.098], [6.319, 2.084, 13.646], [2.153, 6.086, 12.953], [2.384, 6.198, 10.263], [1.326, 9.439, 7.367], [7.23, 5.848, 11.237], [0.145, 3.136, 9.456], [7.905, 9.722, 8.574], [8.441, 9.321, 12.446], [9.821, 8.393, 6.557], [7.051, 7.447, 11.587], [5.168, 1.304, 14.428], [4.308, 3.884, 6.487], [0.818, 0.264, 11.357], [5.817, 2.496, 12.126], [9.495, 9.501, 8.904], [7.973, 9.884, 5.363], [5.726, 4.216, 5.764], [7.394, 2.097, 5.631], [3.8, 10.243, 7.592], [9.506, 7.069, 14.593], [7.485, 3.846, 7.68], [7.413, 5.702, 9.619], [7.238, 3.66, 6.067], [0.405, 1.994, 6.847], [1.769, 3.408, 9.347], [5.865, 5.163, 11.762], [1.698, 5.361, 7.834], [4.42, 9.001, 12.638], [2.68, 9.256, 8.215], [3.997, 3.856, 10.684], [1.996, 9.715, 11.29], [10.303, 2.601, 10.949], [7.784, 0.582, 7.693], [1.443, 4.853, 6.303], [3.001, 4.612, 5.793], [4.019, 3.804, 13.306], [8.394, 4.509, 5.289], [8.338, 4.94, 8.538], [3.43, 1.327, 7.488], [1.965, 6.646, 8.773], [0.536, 7.417, 8.83], [7.188, 9.09, 11.489], [4.382, 4.26, 8.091], [9.61, 4.364, 9.376], [0.031, 8.687, 7.96], [7.431, 8.528, 7.536], [2.503, 9.638, 9.771], [3.263, 10.166, 12.272], [7.755, 1.418, 13.503], [0.649, 3.451, 6.21], [0.347, 5.81, 5.5], [7.152, 9.669, 9.978], [4.195, 2.248, 6.4], [9.213, 5.822, 5.815], [9.158, 5.789, 7.442], [4.926, 3.879, 12.007], [9.852, 1.128, 5.967], [4.006, 7.688, 11.758], [0.623, 1.706, 12.047], [8.248, 0.815, 6.139], [3.086, 7.684, 8.154], [8.273, 8.459, 6.12], [10.147, 2.132, 8.243], [2.544, 6.963, 11.689], [3.44, 3.446, 9.265], [3.798, 1.894, 8.96], [10.498, 4.579, 15.898], [1.506, 8.244, 11.776], [5.802, 9.639, 12.132], [9.309, 1.712, 21.215], [5.386, 10.549, 21.916], [5.062, 6.882, 19.451], [4.112, 3.406, 23.113], [5.585, 6.869, 21.603], [5.879, 10.025, 19.73], [8.193, 10.929, 18.961], [0.903, 4.923, 18.642], [0.432, 3.598, 17.105], [6.755, 8.372, 17.644], [1.514, 8.856, 16.528], [3.005, 8.432, 22.86], [0.512, 5.999, 16.528], [1.217, 5.082, 21.42], [5.479, 3.336, 21.573], [7.939, 1.669, 22.751], [0.548, 7.078, 21.403], [9.758, 0.783, 15.957], [8.843, 4.448, 15.752], [6.411, 1.539, 18.87], [2.765, 5.085, 22.722], [3.566, 10.387, 23.308], [9.052, 4.455, 20.93], [0.521, 10.597, 19.271], [0.147, 3.28, 21.68], [2.5, 1.219, 19.234], [6.185, 8.818, 22.405], [7.034, 6.657, 23.1], [3.972, 4.989, 21.077], [6.5, 5.055, 21.196], [1.107, 7.004, 19.427], [8.899, 10.19, 22.713], [1.311, 9.027, 21.95], [4.6, 5.596, 17.89], [2.835, 9.625, 19.06], [5.81, 8.487, 15.666], [7.723, 4.696, 19.321], [8.16, 8.291, 22.274], [2.754, 1.182, 15.029], [9.308, 3.339, 23.233], [2.772, 5.05, 18.25], [1.634, 3.415, 23.285], [1.736, 6.84, 23.164], [1.289, 1.423, 21.745], [4.703, 9.947, 16.863], [4.632, 8.732, 18.651], [6.718, 6.824, 15.118], [7.387, 7.589, 20.536], [10.397, 10.519, 21.152], [4.039, 8.459, 21.202], [6.316, 1.763, 16.854], [4.175, 1.318, 16.389], [6.323, 0.726, 23.491], [6.772, 3.68, 16.408], [5.925, 3.406, 19.506], [0.951, 3.015, 19.623], [4.319, 1.528, 18.528], [1.0, 8.732, 18.341], [7.943, 8.973, 19.07], [9.347, 5.566, 18.592], [8.071, 4.983, 22.598], [6.788, 5.389, 17.653], [6.602, 1.608, 21.186], [9.603, 8.657, 20.693], [1.987, 1.269, 17.417], [6.833, 3.422, 23.081], [9.464, 6.715, 22.61], [3.989, 1.61, 21.237], [4.19, 6.697, 23.122], [9.064, 10.452, 14.21], [2.865, 1.805, 22.884], [8.033, 3.037, 18.228], [9.514, 8.507, 17.941], [10.166, 1.642, 13.313], [0.384, 9.625, 14.15], [7.942, 7.523, 13.627], [8.441, 5.339, 12.15], [6.767, 3.491, 14.399], [0.523, 4.237, 14.419], [7.523, 9.315, 14.985], [1.067, 7.59, 14.605], [8.553, 6.805, 16.602], [4.376, 7.34, 17.004], [1.214, 10.719, 15.63], [2.15, 4.181, 13.334], [8.934, 3.621, 13.467], [9.913, 1.695, 17.907], [4.844, 3.964, 16.605], [3.494, 1.587, 13.321], [4.416, 8.676, 14.192]]}, "notes_on_the_results": {"known_limit": "Where our DFT code holds a lanthanide's 4f shell in the core, it uses pslibrary's PAW files with an added f projector. That projector was set by agreement with VASP, so a repeat in VASP isn't wholly independent. "}, "run_times": ["melt and quench of 2 cells with the learned potential PET-MAD, 64 runs (162 atoms): 2,073 to 5,385 s each on 4 vCPUs (AMD EPYC, Intel Xeon).", "r²SCAN relaxation in our DFT code, 128 runs (162 atoms): 126 to 837 s each on 16 vCPUs (AMD EPYC, Intel Xeon).", "HSE06 single point in our DFT code, 4 runs (162 atoms): 454 to 574 s each on 16 vCPUs (AMD EPYC)."]}